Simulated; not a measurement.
{"formula": "C6H7BrO3", "space_group": "P2_12_12_1", "property": "point defect", "of": {"defect": "H vacancy", "site_is_one_of": [["H", "4a", 0.0653, 0.9589, 0.6573], ["H", "4a", 0.0922, 0.2513, 0.3917], ["H", "4a", 0.0552, 0.3065, 0.6779], ["H", "4a", 0.1363, 0.8533, 0.23], ["H", "4a", 0.1842, 0.2231, 0.1806], ["H", "4a", 0.1672, 0.3969, 0.9949], ["H", "4a", 0.1613, 0.6483, 0.0226]]}, "method": {"name": "HSE06 supercell at one k-point, with the atoms held where r²SCAN+rVV10 left them after a search in PBEsol, and corrected for its size", "program": "VASP 6.6.1, with our DFT code for the band gap and the permittivities, and pydefect 0.10.1 for the correction"}, "notes": ["The remaining notes are on the crystal's structure and ground state.", "In a crystal of molecules, the gap in r²SCAN+rVV10 was typically 35 to 45% narrower than by G₀W₀ in our tests."], "caution": "Some of these results are doubtful; see the notes after them.", "values": {"host_band_gap_eV": 5.37, "stable_charges": [1, 0, -1], "further_charges_may_be_stable": true, "transition_levels": [{"charges": "+1/0", "above_valence_band_eV": 0.28, "below_conduction_band_eV": 5.09}, {"charges": "0/-1", "above_valence_band_eV": 3.44, "below_conduction_band_eV": 1.92}]}, "structure": {"cell": {"a": 6.341, "b": 8.372, "c": 12.366}, "sites": [["C", "4a", 0.0235, 0.1794, 0.1755], ["C", "4a", 0.0422, 0.5949, 0.4089], ["C", "4a", 0.1025, 0.4437, 0.8282], ["C", "4a", 0.1147, 0.7229, 0.2307], ["C", "4a", 0.1725, 0.3553, 0.7331], ["C", "4a", 0.2374, 0.4643, 0.9278], ["H", "4a", 0.0653, 0.9589, 0.6573], ["H", "4a", 0.0922, 0.2513, 0.3917], ["H", "4a", 0.0552, 0.3065, 0.6779], ["H", "4a", 0.1363, 0.8533, 0.23], ["H", "4a", 0.1842, 0.2231, 0.1806], ["H", "4a", 0.1672, 0.3969, 0.9949], ["H", "4a", 0.1613, 0.6483, 0.0226], ["O", "4a", 0.0158, 0.6733, 0.132], ["O", "4a", 0.1795, 0.5268, 0.7352], ["O", "4a", 0.2369, 0.6296, 0.9536], ["Br", "4a", 0.1533, 0.0412, 0.9791]], "relaxed_in": "r²SCAN+rVV10", "starting_structure": "a measured one from the Crystallography Open Database"}, "ground_state": {"method": "r²SCAN+rVV10", "program": "our DFT code", "energy_above_hull_meV_per_atom": 347, "magnetic_order": "none"}, "notes_on_the_results": {"notes": ["Charges from +3 to −1 were calculated, in a supercell of 136 atoms whose images lie 10.5 Å apart. There, at one mean-value k-point, away from Γ, VASP relaxed ten defect structures with PBEsol, and then, with r²SCAN+rVV10, the best at each charge that the defect held. A relaxation stops, often at its first step in the second functional, once it is predicted to gain under 4 meV more in the first or 8 meV in the second, and that gain is counted. One that runs out of steps may have up to 50 meV left. The size correction (after Kumagai and Oba) uses a static permittivity of 3.1 to 4.1 by axis. Of the seven sites that H has, only three were calculated.", "VASP then ran HSE06 on three of the defect's structures and on the perfect cell, with the atoms held. Those are the states that were stable in r²SCAN or might become so, and the hybrid hasn't tested any other charge. The valence-band top is the perfect cell's highest level, moved by r²SCAN's step from its k-point to the true top, and the gap of 5.4 eV is HSE06's by our DFT code.", "As the Fermi level rises through the gap, the defect's charge seems to go from +1 to 0, then −1. (+1/0) lies 0.28 eV above the valence-band top and 5.09 eV below the conduction-band bottom. (0/−1) lies 3.44 eV above the valence-band top and 1.92 eV below the conduction-band bottom.", "Counting from the valence-band top, the study from r²SCAN+rVV10's energies, in the same gap, has (+1/0) at 0.29 eV; (0/−1) at 3.32 eV.", "At a charge of +1, its nearest C (at first 1.08 Å away) moves about 0.3 Å outwards. At a charge of 0, with one unpaired electron and 71% of the atoms' spin on one C, its nearest C (at first 1.08 Å away) moves about 0.05 Å outwards. At a charge of −1, its nearest C (at first 1.08 Å away) moves about 0.05 Å inwards.", "At a charge of +1, HSE06 leaves a force of 0.8 eV/Å, net of any in the perfect cell, on an atom, so that state might gain up to some tenths of an eV by relaxing.", "It didn't settle on every site, so a lower one may have been missed.", "The study in r²SCAN has these doubts, which the hybrid hasn't tested. A separate search, for the crystal's doping limits, found this defect lower, with a formation energy at the valence-band top of 3.66 eV at a charge of −1, though perhaps on another site. So a stable charge or a level may be missing or wrong here.", "In the study in r²SCAN, the last hole at a charge of +1 is bound hardly more deeply, if at all, than one that traps itself in the perfect crystal, which gains perhaps 0.21 eV with its self-interaction avoided. So it may belong or pass to the host, and that charge may not be stable. HSE06 often makes so wide a gap too narrow, by a few tenths of an eV or, in the widest, by over 2 eV, so levels may lie further from one edge or both than is given, and one just inside the true gap may be missed.", "The remaining notes are on the crystal's structure and ground state.", "Its volume ends 5% smaller than in the measured structure from which it began. The calculation leaves out thermal and zero-point expansion."], "on_the_method": {"known_error": "This sort of defect wasn't checked systematically, but donors' levels deeper than 0.1 eV were 0.3 eV from measured ones on average, and anion vacancies' 0.5 eV."}}, "run_times": {"this_property": ["Our DFT code, r²SCAN single point, 2 runs (68 atoms): 13 s (18 k-points) and 17 s (72 k-points) on 16 vCPUs.", "Our DFT code, r²SCAN single point with band energies, 3 runs (68 atoms): from 9 s (18 k-points, bands at 4 k-points) to 26 s (18 k-points, bands at 36 k-points) on 16 vCPUs (AMD EPYC), summing to 53 s.", "Our DFT code, HSE06 single point (68 atoms, 12 k-points): 82 s on 32 vCPUs (Intel Xeon).", "Our DFT code, r²SCAN DFPT Γ-point phonons, permittivity and Born charges with their ground state (68 atoms, 18 k-points, further k-points of its own for the field's response): 2.6 min on 16 vCPUs (AMD EPYC).", "pydefect, finite-size charge corrections, 9 runs: 2 to 4 s each on 4 vCPUs, summing to 21 s.", "Its runs, timed or not, include those on the perfect crystal, and the semilocal search for the defect's structures."]}}